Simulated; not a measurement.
{"formula": "MgHfIn", "space_group": "P6_3/mmc", "property": "electric field gradients and quadrupole couplings", "method": {"name": "r²SCAN", "program": "dft", "known_error": "In our tests on 74 crystals, 83 quadrupole couplings of various elements lay typically 10% from the measured ones, and within 25% four times in five, though small ones can be far off."}, "notes": ["The gradients are for atoms at rest. Vzz is the tensor's principal value of largest size. A coupling is the size of eQVzz/h, for the isotope's tabulated quadrupole moment Q (Stone, IAEA, INDC(NDS)-0833, 2021).", "Spin–orbit coupling is left out, which can move the gradients at and beside Hf and In. In our tests it moved some heavy elements' by next to nothing, and Bi's in Bi₂Se₃ by over half."], "caution": "Some of these results are doubtful; see the notes after them.", "structure": {"cell": {"a": 4.807, "c": 6.309}, "sites": [["Mg", "2c", "1/3", "2/3", 0.25], ["Hf", "2a", 0, 0, 0], ["In", "2d", "1/3", "2/3", 0.75]], "relaxed_in": "r²SCAN", "starting_structure": "a calculated one from the Alexandria database"}, "values": {"sites": {"Mg": {"Vzz_1e21_V_per_m2": 0.97, "asymmetry": 0.0, "isotope": "25Mg", "quadrupole_coupling_size_MHz": 4.65, "highest_NQR_line_MHz": 1.4}, "Hf": {"Vzz_1e21_V_per_m2": -32.9, "asymmetry": 0.0, "isotope": "177Hf", "quadrupole_coupling_size_MHz": 2684, "highest_NQR_line_MHz": 575}, "In": {"Vzz_1e21_V_per_m2": 2.08, "asymmetry": 0.0, "Vzz_axis": "along c", "isotope": "115In", "quadrupole_coupling_size_MHz": 38.8, "highest_NQR_line_MHz": 6.47}}}, "ground_state": {"method": "r²SCAN", "program": "dft", "energy_above_hull_meV_per_atom": 20, "magnetic_order": "none"}, "notes_on_the_results": {"notes": ["By Löwdin's projections, In's p orbital along the axis of Vzz holds 1.04 electrons, and the two across it 1.04 each on average. These counts move charge from anions to cations, so they compare only between sites with like neighbours, and to about 0.03 electron. In our tests an imbalance of under 0.2 electron followed the gradient poorly.", "At Mg and Hf, a coarser mesh of k-points may change the gradient by up to a quarter, or by 0.04 × 10²¹ V/m² where it is small."]}, "run_times": {"this_property": ["r²SCAN single point with electric field gradients, 2 runs (6 atoms): 18 s (1,690 k-points) and 29 s (3,757 k-points) on 4 vCPUs (AMD EPYC).", "r²SCAN single point (6 atoms, 800 k-points): 14 s on 4 vCPUs (AMD EPYC).", "Together these used 4.1 vCPU-minutes."]}}